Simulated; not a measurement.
{"formula": "NaPO3", "space_group": "P-1", "property": "point defect", "of": {"defect": "F on O's site", "site": ["O", "2i", 0.1271, 0.7334, 0.5099]}, "method": {"name": "DD-RSH-CAM supercell at one k-point, with the atoms held where r²SCAN left them after a search in PBEsol, and corrected for its size", "program": "VASP 6.6.1, with our DFT code for the band gap and the permittivities, and pydefect 0.10.1 for the correction", "known_error": "Seventeen donors' levels were 0.19 eV from measured ones on average, but the six deeper than 0.1 eV were 0.4 off and the worst 1.7."}, "notes": ["Only the nearest neighbours are listed, so longer bonds may be left out.", "In our tests on nine oxides of Zn, Cd or main-group metals, DD-RSH-CAM's gap was always wider than the measured one, by 0.7 eV on average. So this gap may be too wide, and levels may lie nearer one edge or both than is given.", "The remaining notes are on the crystal's structure and ground state.", "The gap in r²SCAN is typically 20 to 30% too narrow, by our tests."], "caution": "Some of these results are doubtful; see the notes after them.", "structure": {"cell": {"a": 7.017, "b": 7.066, "c": 7.832, "alpha": 93.61, "beta": 103.12, "gamma": 90.01}, "sites": [["Na", "2i", 0.0551, 0.2516, 0.2799], ["Na", "2i", 0.256, 0.4769, 0.0148], ["Na", "2i", 0.4215, 0.7434, 0.7017], ["P", "2i", 0.0405, 0.7369, 0.3187], ["P", "2i", 0.2806, 0.9461, 0.1162], ["P", "2i", 0.3792, 0.2644, 0.6784], ["O", "2i", 0.0431, 0.5623, 0.2016], ["O", "2i", 0.1271, 0.7334, 0.5099], ["O", "2i", 0.132, 0.9133, 0.2424], ["O", "2i", 0.1772, 0.1839, 0.7105], ["O", "2i", 0.2424, 0.8062, 0.962], ["O", "2i", 0.2755, 0.1541, 0.0956], ["O", "2i", 0.3658, 0.2694, 0.4873], ["O", "2i", 0.4415, 0.4381, 0.7968], ["O", "2i", 0.4893, 0.9124, 0.247]], "relaxed_in": "r²SCAN", "starting_structure": "a calculated one from the Materials Project"}, "values": {"host_band_gap_eV": 10.43, "stable_charges": [1, -1], "transition_levels": [{"charges": "+1/-1", "above_valence_band_eV": 6.94, "below_conduction_band_eV": 3.49}]}, "ground_state": {"method": "r²SCAN", "program": "our DFT code", "energy_above_hull_meV_per_atom": 0, "magnetic_order": "none"}, "notes_on_the_results": {"notes": ["Charges from +1 to −1 were calculated, in a supercell of 90 atoms whose images lie 10.0 Å apart. There, at one mean-value k-point, away from Γ, VASP relaxed 13 defect structures with PBEsol, and then, with r²SCAN, the best at each charge that the defect held. A relaxation stops, often at its first step in the second functional, once it is predicted to gain under 4 meV more in the first or 8 meV in the second, and that gain is counted. One that runs out of steps may have up to 50 meV left. The size correction (after Kumagai and Oba) uses a static permittivity of 4.6 to 5.8 by axis. Of three sites it is on the one that is lowest at a charge of +1, by 0.13 and 1.32 eV in PBEsol. Its other charges were started only there, and on another site its levels may differ. Of the nine sites that O has, only three were calculated.", "VASP then ran DD-RSH-CAM on three of the defect's structures and on the perfect cell, with the atoms held. Those are the states that were stable in r²SCAN or might become so, and the hybrid hasn't tested any other charge. The valence-band top is the perfect cell's highest level, moved by r²SCAN's step from its k-point to the true top, and the gap of 10.4 eV is DD-RSH-CAM's by our DFT code. DD-RSH-CAM's share of exact exchange falls from 100% at short range to 44% at long range, which is the inverse of the crystal's electronic permittivity, and is half way between at 0.3 Å.", "As the Fermi level rises through the gap, the defect's charge goes from +1 to −1. (+1/−1) lies 6.94 eV above the valence-band top and 3.49 eV below the conduction-band bottom. It takes more than one electron at once (negative U), and there the charge 0 lies 0.70 eV higher.", "Counting from the valence-band top, the study from r²SCAN's energies, in HSE06's gap of 7.2 eV, has (+1/−1) at 4.39 eV. That puts (+1/−1) 2.81 eV below HSE06's conduction-band bottom.", "At a charge of +1, it has 1 P at 1.58 Å and 1 Na at 2.44 Å, where O had 1 P at 1.48 Å and 2 Na at 2.26 to 2.30 Å (of which 1 Na is now 2.64 Å away). At a charge of −1, it has 3 Na at 2.18 to 2.53 Å and 1 P at 2.46 Å, where O had 1 P at 1.48 Å and 2 Na at 2.26 to 2.30 Å, and lies 1.4 Å off the site.", "At a charge of −1, DD-RSH-CAM leaves a force of 1.7 eV/Å, net of any in the perfect cell, on an atom, so that state might gain up to some tenths of an eV by relaxing."]}, "run_times": {"this_property": ["Our DFT code, r²SCAN DFPT permittivity and Born charges with their ground state (30 atoms, 24 k-points, further k-points of its own for the field's response): 19 s on 16 vCPUs (AMD EPYC).", "Our DFT code, RPA@r²SCAN dielectric matrix at one q-point with its ground state (30 atoms, 2 k-points, 1,574 empty bands, 150 eV screening cutoff): 51 s on 16 vCPUs (AMD EPYC).", "Our DFT code, DD-RSH-CAM single point (30 atoms, 18 k-points): 85 s on 16 vCPUs (AMD EPYC).", "Our DFT code, DD-RSH-CAM's screened stand-in single point with band energies (30 atoms, 18 k-points, bands at 1 k-point): 1.7 min on 16 vCPUs (AMD EPYC).", "Our DFT code, r²SCAN single point (30 atoms, 24 k-points): 26 s on 4 vCPUs (Intel Xeon Platinum 8259CL).", "Our DFT code, HSE06 single point with band energies (30 atoms, 18 k-points, bands at 1 k-point): 1.8 min on 16 vCPUs (AMD EPYC).", "Our DFT code, r²SCAN single point with band energies (30 atoms, 48 k-points, bands at 4 k-points): 10 s on 16 vCPUs (AMD EPYC).", "Our DFT code, r²SCAN DFPT Γ-point phonons, permittivity and Born charges with their ground state (30 atoms, 24 k-points, further k-points of its own for the field's response): 53 s on 16 vCPUs (AMD EPYC).", "pydefect, finite-size charge corrections, 14 runs: 2 to 3 s each on 4 vCPUs (AMD EPYC), summing to 39 s.", "Its runs, timed or not, include those on the perfect crystal, and the semilocal search for the defect's structures."]}}